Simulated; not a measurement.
{"material": "amorphous SiO₂/largely crystalline HfO₂ with an oxide layer of 75% Ho and 25% Ge", "family": "dipole layers between amorphous silica and largely crystalline hafnia", "design": {"dopant": "Ho", "codopant": "Ge", "share": 25}, "added_cations_1e14_per_cm2": {"Ge": 1.81, "Ho": 5.44}, "method": "Learned potentials made this structure. NEP89 quenched the two films, and PET-MAD relaxed them, and then, with every mass set to 25 u, melted the middle of the stack at 5000 K, held it at 3200 K for 4.5 ps, cooled it to 1400 K in 9 ps and then to 100 K, and relaxed it. r²SCAN in our DFT code at 500 eV (PAW, Γ point, dipole correction) then relaxed it for up to 12 steps, towards 0.12 eV/Å. Atoms tagged 0 stayed where the potentials put them, and those tagged 2 moved as one body. The undoped stacks' and crystalline oxides' values were calculated beforehand in our DFT code, with the same PAW files. A threshold shift is the vacuum step of a blank, which is the same stack with a layer of HfO₂, less this stack's. The learned potential is poor for open 4f shells, so it melted Y in place of Ho, and only the DFT relaxation tells the two apart. There Ho is trivalent, with its 4f electrons held in the core, so their levels are left out of the gap.", "check_against_measurements": "This method missed its check: for six elements, differences between mean shifts were 0.32 V off, where 0.25 was allowed and predicting no change gives 0.44. That supports a large change's direction, and not its size. The other quantities are unchecked. No measured shift was compared for Ge. No measured shift was compared for Ho.", "limits": "There is no silicon channel, gate metal or fixed charge, and the layer was put at the interface by hand. The potentials have no explicit long-range electrostatics. PET-MAD's energies favour large dipoles more than r²SCAN's do, so it probably exaggerates differences between layers. The slab's free faces can set its gap. The melt's height is fixed by an assumed volume for each oxide, which the added thickness mostly repeats.", "note": "This is one small glass. Its step scatters from glass to glass by 0.6 to 1.2 V, depending on the layer, so only the mean of many is a prediction. A state's shares are as our DFT code divides it among the atoms, and another division would give other shares.", "caution": "Some of these results are doubtful; see the notes after them.", "zero_of_the_shifts": "The blank only adds HfO₂ to HfO₂, which should shift nothing, yet its vacuum step lies 0.26 ± 0.05 V from that of the stack with no layer, for an unknown cause. So the zero of these shifts is unsure by about that much, and those from the blank were mostly more negative than the measured ones.", "threshold_shift_of_all_cells_V": {"mean": -0.332, "standard_error": 0.077, "cells": 127, "mean_from_the_stack_with_no_layer": -0.067}, "r2SCAN": {"vacuum_step_hafnia_less_silica_eV": 0.191, "slab_gap_eV": 3.522, "highest_filled_state_shares": {"Si": 0.0, "O": 0.95, "Hf": 0.05, "Ge": 0.0, "Ho": 0.0}, "lowest_empty_state_shares": {"Si": 0.39, "O": 0.59, "Hf": 0.0, "Ge": 0.0, "Ho": 0.01}, "threshold_shift_V": -1.664, "largest_force_left_eV_per_angstrom": 0.101, "dopants": {"Ge": {"effective_coordination_number": 3.97, "oxygen_bond_angstrom": 1.761, "share_of_its_oxygens_on_Si": 0.14, "share_of_its_oxygens_on_Hf": 0.43}, "Ho": {"effective_coordination_number": 5.62, "oxygen_bond_angstrom": 2.254, "share_of_its_oxygens_on_Si": 0.4, "share_of_its_oxygens_on_Hf": 0.56}}, "Si_O_Si_bridges": 43, "oxygens_on_one_Si": 9, "O_O_bonds": 0}, "structure_from_the_learned_potentials": {"cell_angstrom": [10.5, 10.5, 29.0], "elements": "Si Si O O O O O Si O O Si O O O Si O O O Si O O Si Si O O O O Si O O O O Si O Si O Si O Si O O O O O Si O Si Si Si O O Si Si O O O O O O Si O O O O O Si O Si Si O Si O O O O Hf O Hf Hf Hf O O O O O O Hf Hf Hf O O O Hf Hf Hf O O O O O Hf O O O O Hf Hf O O Hf O Hf O O O Hf Hf O O O Hf Hf O O Hf O Hf Hf O Hf O Hf O O O O O O O O O O O O O O O O Ge Ho Ho O O O Ho Ho Ho Ho O O O O O Ge O", "tags": "000111010100000011001001000110110001111011011111100000000101101100010110222122122112112112122112112122221111222212121212121111222122111111112222111111111111111111111", "positions_angstrom": [[7.484, 8.54, 6.16], [7.099, 0.85, 6.149], [1.597, 6.34, 5.818], [6.218, 1.362, 11.944], [5.211, 6.363, 11.729], [9.618, 8.06, 10.95], [4.735, 9.194, 8.827], [1.868, 9.272, 11.594], [6.748, 2.186, 5.283], [8.42, 0.006, 11.362], [2.865, 2.581, 6.286], [6.34, 3.605, 7.393], [8.898, 7.745, 6.207], [1.711, 3.65, 5.849], [1.023, 4.974, 6.46], [5.766, 0.5, 7.049], [4.609, 7.93, 14.012], [6.682, 5.292, 16.971], [5.43, 6.338, 5.924], [4.28, 2.982, 5.645], [5.43, 3.813, 11.965], [6.027, 9.98, 8.299], [9.657, 0.68, 7.979], [10.337, 3.148, 11.415], [5.428, 6.012, 7.539], [2.886, 7.628, 7.775], [1.308, 4.886, 8.062], [5.71, 7.078, 13.178], [1.025, 6.206, 10.401], [9.919, 5.189, 6.268], [6.6, 0.349, 9.53], [10.016, 5.8, 12.402], [6.574, 5.019, 8.176], [10.076, 2.051, 8.774], [5.82, 3.424, 5.852], [3.956, 4.472, 9.847], [7.3, 1.055, 10.802], [7.027, 8.07, 12.946], [0.205, 7.002, 11.585], [6.456, 7.503, 5.494], [2.305, 2.452, 10.441], [9.642, 4.562, 9.44], [7.07, 8.876, 7.709], [2.674, 10.183, 12.611], [5.236, 4.961, 10.88], [6.432, 4.976, 9.778], [10.205, 4.199, 12.746], [5.332, 2.429, 12.822], [9.616, 9.669, 10.661], [3.097, 2.569, 7.885], [2.08, 8.963, 5.689], [1.762, 10.338, 6.519], [2.645, 7.499, 6.17], [8.332, 1.097, 7.169], [2.472, 10.2, 7.963], [7.482, 9.965, 5.349], [10.321, 6.966, 8.219], [2.567, 8.82, 10.198], [4.007, 6.961, 5.481], [0.305, 5.66, 9.096], [3.831, 2.009, 13.09], [2.395, 1.121, 5.765], [9.506, 9.986, 9.067], [6.078, 2.67, 14.263], [0.201, 0.15, 6.849], [9.241, 6.435, 7.097], [7.943, 5.784, 7.789], [9.526, 3.019, 9.979], [3.154, 8.936, 8.697], [0.556, 10.239, 11.221], [3.048, 3.242, 9.352], [5.884, 4.93, 5.196], [5.593, 4.07, 21.787], [5.595, 7.571, 21.781], [8.121, 0.577, 21.981], [8.503, 9.174, 17.72], [8.118, 7.575, 21.978], [4.336, 0.57, 23.364], [5.719, 0.344, 19.692], [9.586, 4.073, 23.376], [2.866, 7.567, 21.971], [1.905, 7.608, 18.243], [6.727, 2.098, 19.981], [0.346, 0.583, 21.783], [1.378, 2.47, 20.17], [1.448, 5.727, 20.116], [4.338, 4.068, 23.37], [3.487, 2.228, 17.538], [2.949, 9.369, 18.236], [5.626, 2.322, 23.744], [7.136, 7.603, 18.12], [0.342, 4.07, 21.793], [9.587, 7.574, 23.365], [8.632, 5.881, 17.727], [10.286, 4.094, 19.759], [3.187, 2.316, 23.799], [9.768, 7.58, 17.697], [0.354, 4.476, 17.94], [0.378, 9.325, 23.727], [4.114, 8.818, 16.69], [1.755, 9.321, 22.26], [0.344, 7.569, 21.783], [2.87, 0.573, 21.974], [3.188, 9.318, 23.785], [9.512, 10.427, 16.557], [0.609, 0.68, 19.59], [5.762, 4.52, 18.694], [3.877, 3.814, 18.842], [8.437, 5.828, 23.798], [9.59, 0.574, 23.368], [5.597, 0.58, 21.785], [1.751, 2.32, 22.273], [9.638, 2.037, 19.119], [5.626, 9.321, 23.732], [4.41, 8.962, 19.546], [7.003, 5.823, 22.27], [6.207, 1.376, 15.843], [8.118, 4.074, 21.99], [9.362, 9.591, 13.941], [3.188, 5.823, 23.796], [5.812, 7.554, 19.674], [7.005, 9.325, 22.268], [1.789, 0.655, 17.933], [7.989, 2.424, 16.249], [7.89, 2.181, 18.261], [6.951, 0.289, 17.857], [4.335, 7.568, 23.36], [1.75, 5.818, 22.272], [8.439, 9.324, 23.796], [0.322, 7.637, 19.543], [0.377, 5.825, 23.744], [7.002, 2.324, 22.275], [1.635, 9.39, 20.101], [9.465, 6.026, 19.693], [6.91, 9.264, 20.171], [4.03, 0.779, 18.86], [6.532, 5.733, 20.148], [1.521, 9.459, 15.35], [9.696, 9.559, 19.314], [5.679, 2.706, 17.463], [8.439, 2.323, 23.804], [5.626, 5.822, 23.736], [0.378, 2.32, 23.747], [2.867, 4.069, 21.987], [7.625, 8.26, 15.802], [4.688, 6.301, 18.303], [1.316, 7.913, 12.319], [1.084, 3.889, 13.54], [0.039, 10.324, 15.131], [0.323, 3.47, 15.718], [5.658, 7.236, 16.263], [8.103, 4.109, 18.744], [6.137, 5.966, 14.286], [0.538, 1.431, 14.565], [3.547, 9.762, 14.701], [7.466, 4.355, 14.981], [2.46, 5.385, 18.218], [1.771, 1.868, 12.585], [6.498, 10.343, 14.615], [4.206, 1.102, 15.962], [9.259, 5.114, 16.008], [8.983, 3.72, 13.624], [2.359, 3.585, 16.576], [7.703, 9.09, 14.251], [8.044, 2.445, 10.325]]}, "structure_after_r2SCAN": {"cell_angstrom": [10.5, 10.5, 29.0], "elements": "Si Si O O O O O Si O O Si O O O Si O O O Si O O Si Si O O O O Si O O O O Si O Si O Si O Si O O O O O Si O Si Si Si O O Si Si O O O O O O Si O O O O O Si O Si Si O Si O O O O Hf O Hf Hf Hf O O O O O O Hf Hf Hf O O O Hf Hf Hf O O O O O Hf O O O O Hf Hf O O Hf O Hf O O O Hf Hf O O O Hf Hf O O Hf O Hf Hf O Hf O Hf O O O O O O O O O O O O O O O O Ge Ho Ho O O O Ho Ho Ho Ho O O O O O Ge O", "tags": "000111010100000011001001000110110001111011011111100000000101101100010110222122122112112112122112112122221111222212121212121111222122111111112222111111111111111111111", "positions_angstrom": [[7.484, 8.54, 6.16], [7.099, 0.85, 6.149], [1.597, 6.34, 5.818], [6.084, 1.204, 11.812], [5.083, 6.189, 11.612], [9.643, 8.003, 10.927], [4.735, 9.194, 8.827], [1.872, 9.209, 11.58], [6.748, 2.186, 5.283], [8.409, -0.056, 11.365], [2.865, 2.581, 6.286], [6.34, 3.605, 7.393], [8.898, 7.745, 6.207], [1.711, 3.65, 5.849], [1.023, 4.974, 6.46], [5.766, 0.5, 7.049], [4.63, 7.631, 13.885], [6.614, 4.761, 16.718], [5.43, 6.338, 5.924], [4.28, 2.982, 5.645], [5.573, 3.678, 11.918], [6.027, 9.98, 8.299], [9.657, 0.68, 7.979], [10.422, 3.117, 11.321], [5.428, 6.012, 7.539], [2.886, 7.628, 7.775], [1.308, 4.886, 8.062], [5.696, 6.777, 13.038], [1.016, 6.155, 10.398], [9.919, 5.189, 6.268], [6.66, 0.334, 9.478], [10.09, 5.722, 12.442], [6.574, 5.019, 8.176], [10.076, 2.051, 8.774], [5.82, 3.424, 5.852], [3.945, 4.267, 9.886], [7.3, 1.002, 10.796], [7.036, 7.687, 12.734], [0.211, 6.936, 11.601], [6.456, 7.503, 5.494], [2.238, 2.194, 10.38], [9.603, 4.554, 9.418], [7.07, 8.876, 7.709], [2.698, 10.1, 12.592], [5.236, 4.785, 10.839], [6.436, 4.889, 9.754], [10.064, 4.088, 12.682], [5.217, 2.288, 12.684], [9.615, 9.617, 10.666], [3.097, 2.569, 7.885], [2.08, 8.963, 5.689], [1.762, 10.338, 6.519], [2.645, 7.499, 6.17], [8.332, 1.097, 7.169], [2.472, 10.2, 7.963], [7.482, 9.965, 5.349], [10.321, 6.966, 8.219], [2.555, 8.78, 10.177], [4.007, 6.961, 5.481], [0.289, 5.64, 9.09], [3.661, 2.119, 12.818], [2.395, 1.121, 5.765], [9.521, 9.984, 9.074], [5.901, 2.334, 14.157], [0.201, 0.15, 6.849], [9.241, 6.435, 7.097], [7.943, 5.784, 7.789], [9.51, 3.008, 9.964], [3.154, 8.936, 8.697], [0.555, 10.184, 11.24], [3.022, 3.062, 9.398], [5.884, 4.93, 5.196], [5.584, 3.454, 21.47], [5.586, 6.954, 21.464], [8.111, -0.039, 21.664], [8.417, 8.63, 17.522], [8.108, 6.959, 21.661], [4.327, -0.046, 23.048], [5.704, -0.246, 19.395], [9.577, 3.457, 23.06], [2.857, 6.951, 21.655], [1.867, 7.015, 17.965], [6.75, 1.487, 19.701], [0.336, -0.033, 21.466], [1.381, 1.867, 19.846], [1.414, 5.097, 19.803], [4.328, 3.452, 23.053], [3.421, 1.659, 17.32], [2.909, 8.796, 18.05], [5.617, 1.706, 23.427], [7.079, 7.028, 17.824], [0.333, 3.454, 21.476], [9.577, 6.957, 23.048], [8.566, 5.325, 17.482], [10.257, 3.541, 19.483], [3.178, 1.7, 23.482], [9.687, 7.029, 17.44], [0.28, 4.008, 17.658], [0.369, 8.709, 23.41], [4.08, 8.296, 16.496], [1.745, 8.705, 21.943], [0.335, 6.953, 21.466], [2.861, -0.043, 21.657], [3.178, 8.702, 23.468], [9.436, 9.925, 16.376], [0.57, 0.105, 19.298], [5.706, 3.951, 18.42], [3.817, 3.268, 18.573], [8.427, 5.212, 23.481], [9.58, -0.042, 23.051], [5.588, -0.036, 21.468], [1.741, 1.704, 21.956], [9.659, 1.492, 18.753], [5.616, 8.705, 23.415], [4.389, 8.407, 19.334], [6.993, 5.207, 21.953], [6.159, 0.909, 15.591], [8.108, 3.458, 21.673], [9.391, 9.096, 13.726], [3.178, 5.207, 23.479], [5.762, 6.966, 19.388], [6.996, 8.709, 21.952], [1.768, 0.064, 17.649], [7.955, 1.951, 15.959], [7.879, 1.625, 17.972], [6.889, -0.247, 17.547], [4.326, 6.952, 23.043], [1.741, 5.202, 21.955], [8.43, 8.708, 23.479], [0.281, 7.053, 19.244], [0.367, 5.209, 23.427], [6.993, 1.708, 21.958], [1.607, 8.799, 19.799], [9.419, 5.456, 19.436], [6.919, 8.667, 19.818], [4.002, 0.202, 18.6], [6.526, 5.155, 19.827], [1.426, 8.947, 15.174], [9.668, 8.98, 19.072], [5.646, 2.154, 17.244], [8.429, 1.707, 23.487], [5.617, 5.206, 23.42], [0.369, 1.704, 23.43], [2.857, 3.453, 21.67], [7.536, 7.843, 15.575], [4.626, 5.749, 18.041], [1.347, 7.844, 12.3], [0.784, 3.587, 13.621], [-0.019, 9.857, 14.964], [0.195, 2.928, 15.668], [5.613, 6.751, 16.051], [8.076, 3.533, 18.466], [6.083, 5.615, 14.108], [0.436, 0.986, 14.419], [3.427, 9.283, 14.608], [7.35, 3.93, 14.741], [2.422, 4.817, 17.917], [1.635, 1.701, 12.54], [6.624, 10.023, 14.29], [4.15, 0.597, 15.686], [9.168, 4.576, 15.739], [8.617, 3.636, 13.087], [2.266, 2.997, 16.378], [7.716, 8.678, 14.042], [8.053, 2.39, 10.34]]}, "notes_on_the_results": {"known_limit": "Where our DFT code holds a lanthanide's 4f shell in the core, it uses pslibrary's PAW files with an added f projector. That projector was set by agreement with VASP, so a repeat in VASP isn't wholly independent. "}, "run_times": ["melt and quench of 2 cells with the learned potential PET-MAD, 64 runs (165 atoms): 2,125 to 6,753 s each on 4 vCPUs (AMD EPYC, Intel Xeon).", "r²SCAN relaxation in our DFT code, 128 runs (165 atoms): 125 to 867 s each on 16 vCPUs (AMD EPYC, Intel Xeon).", "HSE06 single point in our DFT code, 4 runs (165 atoms): 452 to 1,089 s each on 16 vCPUs (AMD EPYC, Intel Xeon)."]}